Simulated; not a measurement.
{"formula": "Er2MgSe4", "space_group": "Fd-3m", "property": "point defect", "of": {"defect": "Li on Mg's site"}, "method": {"name": "DD-RSH-CAM supercell at one k-point, with the atoms held where r²SCAN+rVV10 left them after a search in PBEsol, and corrected for its size", "program": "VASP 6.6.1, with our DFT code for the band gap and the permittivities, and pydefect 0.10.1 for the correction", "known_error": "Four deep acceptors' levels were 0.4 to 1.2 eV deeper than measured."}, "notes": ["Charges from +1 to −1 were calculated, in a supercell of 56 atoms whose images lie 11.5 Å apart. There, at one mean-value k-point, away from Γ, VASP relaxed eight defect structures with PBEsol, and then, with r²SCAN+rVV10, the best at each charge that the defect held. A relaxation stops, often at its first step in the second functional, once it is predicted to gain under 4 meV more in the first or 8 meV in the second, and that gain is counted. One that runs out of steps may have up to 50 meV left. The size correction (after Kumagai and Oba) uses a static permittivity of 12.3.", "VASP then ran DD-RSH-CAM on two of the defect's structures and on the perfect cell, with the atoms held. Those are the states that were stable in r²SCAN or might become so, and the hybrid hasn't tested any other charge. The valence-band top is the perfect cell's highest level, moved by r²SCAN's step from its k-point to the true top, and the gap of 2.6 eV is DD-RSH-CAM's by our DFT code. The 4f electrons of Er are held in the core, so any band edge, level or trapping that they would bring is left out. DD-RSH-CAM's share of exact exchange falls from 100% at short range to 18% at long range, which is the inverse of the crystal's electronic permittivity, and is half way between at 0.4 Å.", "Only the nearest neighbours are listed, so longer bonds may be left out.", "The remaining notes are on the crystal's structure and ground state.", "Er is calculated as trivalent, with its 4f electrons held in the core, so their moment and levels are left out. Its PAW file is pslibrary's, regenerated with an added f projector that was set by agreement with VASP.", "The gap in r²SCAN+rVV10 is typically 20 to 30% too narrow, by our tests."], "caution": "The crystal's structure or ground state is in some doubt; see the notes after the results.", "values": {"host_band_gap_eV": 2.63, "stable_charges": [0, -1], "further_charges_may_be_stable": true, "transition_levels": [{"charges": "0/-1", "above_valence_band_eV": 0.24, "below_conduction_band_eV": 2.39}]}, "structure": {"origin_choice": 2, "cell": {"a": 11.488}, "sites": [["Er", "16c", 0, 0, 0], ["Mg", "8b", 0.375, 0.375, 0.375], ["Se", "32e", 0.2452, 0.2452, 0.2452]], "relaxed_in": "r²SCAN+rVV10", "starting_structure": "a calculated one from the Materials Project"}, "ground_state": {"method": "r²SCAN+rVV10", "program": "our DFT code", "energy_above_hull_meV_per_atom": 4, "magnetic_order_without_4f_moments": "none"}, "notes_on_the_results": {"notes": ["As the Fermi level rises through the gap, the defect's charge goes from 0 to −1. (0/−1) lies 0.24 eV above the valence-band top and 2.39 eV below the conduction-band bottom. No positive state was found to be stable in the gap (but no starting structure put a second hole into the first one's distortion).", "Counting from the valence-band top, the study from r²SCAN+rVV10's energies, in HSE06's gap of 2.2 eV, has (0/−1) at 0.22 eV. That puts (0/−1) 1.97 eV below HSE06's conduction-band bottom. That study's energy at a charge of 0 isn't plain r²SCAN's, whose self-interaction tends to spread a carrier. The trapped hole's energy is taken from its orbital, as calculated in the same structure without that carrier.", "At a charge of −1, it has 4 Se at 2.57 to 2.61 Å, where Mg had 4 Se at 2.58 Å. At a charge of 0, with one unpaired electron and 38% of the atoms' spin on one Se, it has 4 Se at 2.52 to 2.74 Å, where Mg had 4 Se at 2.58 Å.", "The remaining notes are on the crystal's structure and ground state.", "Learned potentials relaxed some other structures of this formula and put them higher, and DFT didn't calculate them, so one may still be lower."]}, "run_times": {"this_property": ["Our DFT code, r²SCAN DFPT permittivity and Born charges with their ground state (14 atoms, 4×4×4 k-mesh, 6×6×6 k-mesh for the field's response in a reduced basis): 3.5 min on 16 vCPUs (AMD EPYC).", "Our DFT code, RPA@r²SCAN dielectric matrix at one q-point with its ground state (14 atoms, 1 k-point, 1,581 empty bands, 150 eV screening cutoff): 37 s on 16 vCPUs (Intel Xeon).", "Our DFT code, DD-RSH-CAM single point (14 atoms, 3×3×3 k-mesh): 47 s on 16 vCPUs (Intel Xeon).", "Our DFT code, r²SCAN single point, 2 runs (14 atoms): 7 s (3×3×3 k-mesh) and 19 s (5×5×5 k-mesh) on 4 vCPUs.", "Our DFT code, r²SCAN single point with band energies, 3 runs (14 atoms): from 10 s (3×3×3 k-mesh, bands at 2 k-points) to 14 s (3×3×3 k-mesh, bands at 22 k-points) on 4 vCPUs, summing to 36 s.", "Our DFT code, HSE06 single point (14 atoms, 3×3×3 k-mesh): 22 s on 16 vCPUs (AMD EPYC).", "Our DFT code, r²SCAN DFPT Γ-point phonons, permittivity and Born charges with their ground state (14 atoms, 4×4×4 k-mesh, 6×6×6 k-mesh for the field's response in a reduced basis): 4.2 min on 16 vCPUs (AMD EPYC).", "pydefect, finite-size charge corrections, 12 runs: 2 s each on 4 vCPUs, summing to 24 s.", "Its runs, timed or not, include those on the perfect crystal, and the semilocal search for the defect's structures."]}}